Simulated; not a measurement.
{"material": "amorphous SiO₂/largely crystalline HfO₂ with an oxide layer of 75% Li and 25% Na", "family": "dipole layers between amorphous silica and largely crystalline hafnia", "design": {"dopant": "Li", "codopant": "Na", "share": 25}, "added_cations_1e14_per_cm2": {"Li": 5.44, "Na": 1.81}, "method": "Learned potentials made this structure. NEP89 quenched the two films, and PET-MAD relaxed them, and then, with every mass set to 25 u, melted the middle of the stack at 5000 K, held it at 3200 K for 4.5 ps, cooled it to 1400 K in 9 ps and then to 100 K, and relaxed it. r²SCAN at 500 eV (PAW, Γ point, dipole correction) then relaxed it for up to 12 steps, towards 0.12 eV/Å. Atoms tagged 0 stayed where the potentials put them, and those tagged 2 moved as one body. The undoped stacks' and crystalline oxides' values were calculated beforehand in the DFT code, with the same PAW files. A threshold shift is the vacuum step of a blank, which is the same stack with a layer of HfO₂, less this stack's.", "check_against_measurements": "This method missed its check: for six elements, differences between mean shifts were 0.32 V off, where 0.25 was allowed and predicting no change gives 0.44. That supports a large change's direction, and not its size. The other quantities are unchecked. No measured shift was compared for Li. No measured shift was compared for Na.", "limits": "There is no silicon channel, gate metal or fixed charge, and the layer was put at the interface by hand. The potentials have no explicit long-range electrostatics. PET-MAD's energies favour large dipoles more than r²SCAN's do, so it probably exaggerates differences between layers. The slab's free faces can set its gap. The melt's height is fixed by an assumed volume for each oxide, which the added thickness mostly repeats.", "note": "This is one small glass. Its step scatters from glass to glass by 0.6 to 1.2 V, depending on the layer, so only the mean of many is a prediction. A state's shares are as the DFT code divides it among the atoms, and another division would give other shares.", "zero_of_the_shifts": "The blank only adds HfO₂ to HfO₂, which should shift nothing, yet its vacuum step lies 0.26 ± 0.05 V from that of the stack with no layer, for an unknown cause. So the zero of these shifts is unsure by about that much, and those from the blank were mostly more negative than the measured ones.", "threshold_shift_of_all_cells_V": {"mean": -1.028, "standard_error": 0.078, "cells": 127, "mean_from_the_stack_with_no_layer": -0.762}, "r2SCAN": {"vacuum_step_hafnia_less_silica_eV": -0.431, "slab_gap_eV": 4.204, "highest_filled_state_shares": {"O": 0.95, "Si": 0.0, "Hf": 0.04, "Li": 0.01, "Na": 0.0}, "lowest_empty_state_shares": {"O": 0.4, "Si": 0.0, "Hf": 0.6, "Li": 0.0, "Na": 0.0}, "threshold_shift_V": -1.259, "largest_force_left_eV_per_angstrom": 0.09, "dopants": {"Li": {"effective_coordination_number": 2.99, "oxygen_bond_angstrom": 1.954, "share_of_its_oxygens_on_Si": 0.65, "share_of_its_oxygens_on_Hf": 0.47}, "Na": {"effective_coordination_number": 3.9, "oxygen_bond_angstrom": 2.462, "share_of_its_oxygens_on_Si": 0.43, "share_of_its_oxygens_on_Hf": 0.71}}, "Si_O_Si_bridges": 42, "oxygens_on_one_Si": 12, "O_O_bonds": 0}, "structure_from_the_learned_potentials": {"cell_angstrom": [10.5, 10.5, 27.0], "elements": "O O O O O O O O O Si O O Si Si O Si Si Si O O O O O O O Si O O O O O Si O O O O O O O O O O Si Si Si O Si O O O Si O O O Si Si O O Si Si Si O Si O Si Si O O Si O Si Si O Hf O O O O O O O Hf Hf O O O Hf Hf O Hf O O O Hf Hf O Hf O O O Hf O O O O O O Hf O O O O Hf O O Hf O Hf Hf O O O O Hf O Hf O O O O O Hf O Hf Hf O Hf Hf O Hf O Hf O O Li Li Li Na Li O Li O O Na Li O", "tags": "100100010010101110101101110110001101111000110010000000101110111110110000222121121221112121122211111112121211212221111122122112111222221221222122111111111111", "positions_angstrom": [[2.832, 2.881, 9.703], [7.977, 2.748, 6.641], [0.426, 9.484, 7.224], [2.838, 9.656, 12.312], [2.584, 2.646, 5.514], [4.185, 0.449, 5.975], [9.515, 9.741, 5.037], [1.488, 5.814, 9.551], [2.039, 4.202, 7.54], [7.746, 1.691, 7.837], [0.252, 9.709, 11.92], [6.371, 1.012, 7.38], [2.75, 1.313, 9.248], [0.568, 9.525, 5.597], [7.292, 3.921, 13.917], [5.39, 5.392, 9.475], [1.551, 5.971, 11.164], [9.56, 9.828, 8.011], [6.398, 9.539, 10.119], [1.297, 8.131, 5.1], [8.817, 6.2, 9.737], [4.221, 0.671, 9.407], [8.597, 4.931, 5.4], [8.646, 8.178, 11.53], [7.632, 2.126, 9.384], [3.359, 3.608, 11.068], [0.085, 3.268, 6.012], [7.99, 5.718, 12.131], [6.047, 6.758, 9.913], [8.351, 9.051, 7.256], [9.152, 0.88, 7.841], [5.559, 10.349, 6.633], [3.748, 2.651, 12.264], [0.052, 6.251, 11.662], [2.138, 6.81, 7.276], [1.74, 0.647, 10.347], [9.678, 9.375, 9.526], [6.768, 2.217, 11.898], [2.115, 4.531, 11.635], [9.245, 4.48, 7.984], [2.243, 1.184, 7.666], [7.773, 6.522, 7.351], [9.015, 6.599, 11.29], [3.544, 8.358, 11.69], [9.147, 3.828, 6.476], [1.614, 5.299, 5.217], [7.532, 7.807, 15.313], [8.038, 7.598, 5.014], [1.598, 0.23, 5.264], [6.657, 4.666, 8.611], [1.607, 3.85, 6.022], [4.051, 5.562, 8.534], [10.165, 6.702, 6.38], [6.602, 9.758, 5.493], [8.085, 2.008, 10.983], [1.216, 6.734, 5.94], [1.585, 1.186, 13.118], [4.764, 7.95, 12.691], [4.984, 9.728, 9.467], [2.69, 1.112, 6.097], [8.07, 5.291, 13.726], [2.515, 7.114, 11.692], [9.362, 9.605, 11.102], [3.917, 8.682, 10.155], [1.602, 0.134, 11.915], [8.066, 5.465, 8.531], [4.767, 4.437, 10.707], [8.508, 0.425, 11.397], [8.619, 6.443, 5.978], [5.19, 9.317, 7.865], [2.451, 5.576, 8.288], [8.099, 9.102, 5.644], [5.639, 3.906, 20.168], [4.169, 7.406, 21.556], [2.873, 2.159, 21.931], [4.891, 2.1, 14.478], [5.316, 9.156, 21.981], [8.298, 9.048, 14.765], [1.368, 0.882, 16.143], [8.168, 3.907, 19.978], [0.924, 3.117, 14.932], [6.755, 5.656, 20.459], [1.505, 2.159, 20.456], [4.312, 5.943, 17.696], [7.107, 6.54, 14.337], [4.211, 8.623, 17.718], [1.506, 9.158, 20.454], [3.387, 4.141, 17.934], [0.067, 2.156, 21.982], [5.774, 7.425, 17.808], [4.687, 5.063, 13.663], [2.874, 9.161, 21.928], [2.872, 5.662, 21.93], [4.169, 0.406, 21.558], [0.216, 2.606, 16.696], [1.507, 2.238, 18.306], [2.657, 0.531, 17.779], [4.172, 2.131, 18.186], [8.113, 7.173, 16.71], [1.866, 5.492, 18.295], [4.705, 6.819, 14.366], [2.919, 7.408, 19.971], [1.774, 9.215, 18.291], [5.314, 5.655, 21.981], [6.232, 3.812, 16.513], [8.123, 5.659, 21.935], [7.028, 2.136, 18.371], [5.304, 2.05, 16.499], [0.389, 3.908, 20.169], [5.907, 7.996, 15.772], [0.39, 7.408, 20.168], [0.067, 9.158, 21.981], [9.42, 7.407, 21.561], [9.337, 2.97, 11.22], [3.23, 3.357, 16.13], [5.554, 3.313, 13.078], [0.482, 7.25, 16.935], [9.479, 7.687, 18.078], [4.168, 3.905, 21.559], [8.169, 0.408, 19.977], [3.76, 0.561, 16.087], [8.125, 2.159, 21.936], [8.17, 7.406, 19.977], [2.59, 1.896, 14.74], [9.548, 5.312, 14.262], [6.756, 2.158, 20.461], [9.48, 9.53, 17.778], [3.149, 7.167, 15.525], [9.556, 4.255, 17.132], [2.919, 0.408, 19.972], [5.641, 0.408, 20.169], [9.422, 0.406, 21.56], [0.39, 0.408, 20.165], [1.504, 5.659, 20.455], [2.557, 7.35, 17.49], [5.316, 2.156, 21.986], [6.757, 9.157, 20.458], [7.909, 0.338, 17.762], [5.643, 7.406, 20.168], [9.419, 3.907, 21.563], [8.124, 9.16, 21.934], [7.708, 3.989, 17.778], [2.916, 3.908, 19.975], [0.066, 5.658, 21.984], [6.799, 8.13, 8.716], [10.176, 3.695, 9.802], [10.33, 5.645, 15.875], [10.432, 9.61, 15.602], [5.018, 9.673, 16.242], [6.873, 9.06, 18.389], [6.401, 8.018, 11.264], [9.111, 1.512, 16.663], [6.498, 0.443, 16.348], [7.518, 0.539, 13.97], [10.426, 3.762, 13.391], [6.894, 5.707, 18.43]]}, "structure_after_r2SCAN": {"cell_angstrom": [10.5, 10.5, 27.0], "elements": "O O O O O O O O O Si O O Si Si O Si Si Si O O O O O O O Si O O O O O Si O O O O O O O O O O Si Si Si O Si O O O Si O O O Si Si O O Si Si Si O Si O Si Si O O Si O Si Si O Hf O O O O O O O Hf Hf O O O Hf Hf O Hf O O O Hf Hf O Hf O O O Hf O O O O O O Hf O O O O Hf O O Hf O Hf Hf O O O O Hf O Hf O O O O O Hf O Hf Hf O Hf Hf O Hf O Hf O O Li Li Li Na Li O Li O O Na Li O", "tags": "100100010010101110101101110110001101111000110010000000101110111110110000222121121221112121122211111112121211212221111122122112111222221221222122111111111111", "positions_angstrom": [[2.79, 2.859, 9.781], [7.977, 2.748, 6.641], [0.426, 9.484, 7.224], [2.838, 9.655, 12.282], [2.584, 2.646, 5.514], [4.185, 0.449, 5.975], [9.515, 9.741, 5.037], [1.491, 5.78, 9.55], [2.039, 4.202, 7.54], [7.746, 1.691, 7.837], [0.254, 9.692, 11.919], [6.371, 1.012, 7.38], [2.745, 1.307, 9.249], [0.568, 9.525, 5.597], [7.429, 3.988, 13.883], [5.384, 5.379, 9.479], [1.573, 6.014, 11.153], [9.56, 9.828, 8.011], [6.403, 9.562, 10.098], [1.297, 8.131, 5.1], [8.843, 6.278, 9.665], [4.243, 0.722, 9.391], [8.597, 4.931, 5.4], [8.612, 8.207, 11.496], [7.631, 2.169, 9.352], [3.322, 3.616, 11.127], [0.085, 3.268, 6.012], [8.066, 5.665, 12.003], [6.03, 6.741, 9.94], [8.351, 9.051, 7.256], [9.152, 0.88, 7.841], [5.559, 10.349, 6.633], [3.726, 2.744, 12.395], [0.092, 6.403, 11.598], [2.138, 6.81, 7.276], [1.734, 0.578, 10.292], [9.704, 9.367, 9.52], [6.891, 2.325, 11.811], [2.08, 4.562, 11.662], [9.245, 4.48, 7.984], [2.243, 1.184, 7.666], [7.773, 6.522, 7.351], [9.04, 6.652, 11.22], [3.581, 8.394, 11.631], [9.147, 3.828, 6.476], [1.614, 5.299, 5.217], [7.723, 7.971, 15.04], [8.038, 7.598, 5.014], [1.598, 0.23, 5.264], [6.657, 4.666, 8.611], [1.607, 3.85, 6.022], [4.051, 5.562, 8.534], [10.165, 6.702, 6.38], [6.602, 9.758, 5.493], [8.194, 2.059, 10.902], [1.216, 6.734, 5.94], [1.596, 1.23, 13.02], [4.866, 8.055, 12.566], [4.99, 9.768, 9.449], [2.69, 1.112, 6.097], [8.208, 5.346, 13.62], [2.615, 7.103, 11.638], [9.369, 9.618, 11.092], [3.899, 8.732, 10.09], [1.596, 0.127, 11.882], [8.066, 5.465, 8.531], [4.754, 4.395, 10.71], [8.554, 0.473, 11.328], [8.619, 6.443, 5.978], [5.19, 9.317, 7.865], [2.451, 5.576, 8.288], [8.099, 9.102, 5.644], [5.92, 4.078, 19.921], [4.45, 7.578, 21.308], [3.154, 2.332, 21.683], [5.208, 2.205, 14.303], [5.597, 9.328, 21.734], [8.456, 9.184, 14.392], [1.597, 1.075, 15.911], [8.449, 4.08, 19.731], [1.194, 3.321, 14.691], [7.036, 5.828, 20.212], [1.786, 2.331, 20.208], [4.603, 6.129, 17.421], [7.27, 6.639, 14.156], [4.476, 8.794, 17.488], [1.787, 9.33, 20.206], [3.694, 4.315, 17.683], [0.348, 2.328, 21.735], [6.035, 7.605, 17.571], [4.841, 5.208, 13.502], [3.155, 9.333, 21.681], [3.153, 5.834, 21.682], [4.45, 0.578, 21.311], [0.476, 2.793, 16.451], [1.734, 2.418, 18.074], [2.874, 0.715, 17.531], [4.401, 2.282, 17.975], [8.343, 7.384, 16.428], [2.167, 5.648, 18.051], [4.88, 6.949, 14.246], [3.2, 7.58, 19.724], [2.026, 9.39, 18.054], [5.595, 5.828, 21.734], [6.362, 4.012, 16.405], [8.404, 5.831, 21.688], [7.267, 2.293, 18.123], [5.566, 2.184, 16.328], [0.67, 4.081, 19.922], [6.117, 8.193, 15.52], [0.671, 7.58, 19.921], [0.348, 9.33, 21.734], [9.701, 7.58, 21.314], [9.475, 2.991, 11.069], [3.479, 3.497, 15.901], [5.723, 3.486, 12.946], [0.71, 7.388, 16.754], [9.685, 7.886, 17.82], [4.449, 4.077, 21.312], [8.45, 0.58, 19.729], [3.998, 0.729, 15.859], [8.406, 2.332, 21.689], [8.451, 7.579, 19.73], [2.847, 2.081, 14.477], [9.704, 5.405, 14.09], [7.037, 2.33, 20.214], [9.75, 9.72, 17.452], [3.311, 7.342, 15.322], [9.809, 4.445, 16.907], [3.2, 0.58, 19.725], [5.922, 0.58, 19.922], [9.702, 0.578, 21.312], [0.671, 0.58, 19.918], [1.785, 5.831, 20.208], [2.79, 7.528, 17.288], [5.596, 2.329, 21.738], [7.038, 9.329, 20.211], [8.183, 0.513, 17.516], [5.924, 7.579, 19.92], [9.7, 4.079, 21.315], [8.406, 9.332, 21.686], [7.962, 4.155, 17.548], [3.197, 4.08, 19.727], [0.347, 5.83, 21.736], [6.775, 8.113, 8.721], [10.332, 3.753, 9.685], [10.581, 5.804, 15.668], [10.595, 9.889, 15.214], [5.233, 9.84, 16.01], [7.175, 9.223, 18.148], [6.427, 8.061, 11.252], [9.339, 1.743, 16.431], [6.756, 0.566, 16.124], [7.415, 0.644, 13.746], [10.633, 3.865, 13.222], [7.21, 5.897, 18.184]]}, "run_times": ["melt and quench of 2 cells with the learned potential PET-MAD, 64 runs (156 atoms): 2,222 to 4,991 s each on 4 vCPUs (AMD EPYC, Intel Xeon).", "r²SCAN relaxation, 127 runs (156 atoms): 95 to 758 s each on 16 vCPUs (AMD EPYC, Intel Xeon).", "HSE06 single point, 4 runs (156 atoms): 324 to 595 s each on 16 vCPUs (AMD EPYC, Intel Xeon)."]}